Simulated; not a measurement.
{"formula": "VO(HPO4)·2H2O", "space_group": "P2_1/c", "property": "Bader charges", "method": {"name": "r²SCAN+U+rVV10 (U = 1 eV on V), with Bader's analysis of the density", "program": "our DFT code", "known_error": "In our tests on over 100 crystals, our DFT code's and VASP's mean charges of an element differed by 0.01 e in the median, and by about 0.3 e at most, in perchlorates, where our DFT code's match a calculation with all the electrons."}, "notes": ["Sites are numbered by element in the order of the structure's list, and are given only where an element's atoms differ by 0.05 e or more.", "A Bader charge is not an oxidation state: in a salt it's usually smaller, and in an alloy it also counts how the atoms share the space.", "Our own script averages the atoms' charges, and gives any maximum of the density on a bond between two like atoms of a non-metal or metalloid to those atoms.", "The remaining notes are on the crystal's structure and ground state.", "r²SCAN+U+rVV10 can choose the wrong magnetic order, or give one to a crystal that really has none.", "A U can give moments to a compound with one d electron that really has none, as it does the metal SrVO₃, and VO₂, whose ions really pair."], "structure": {"cell": {"a": 7.401, "b": 7.201, "c": 9.448, "beta": 94.39}, "sites": [["V", "4e", 0.024, 0.1405, 0.2539], ["H", "4e", 0.1833, 0.0146, 0.0413], ["H", "4e", 0.337, 0.0232, 0.1685], ["H", "4e", 0.3596, 0.0182, 0.7463], ["H", "4e", 0.4807, 0.6697, 0.8882], ["H", "4e", 0.447, 0.1744, 0.8481], ["P", "4e", 0.2264, 0.6516, 0.988], ["O", "4e", 0.0636, 0.1407, 0.7879], ["O", "4e", 0.1217, 0.6785, 0.428], ["O", "4e", 0.1781, 0.475, 0.9067], ["O", "4e", 0.2049, 0.6338, 0.1471], ["O", "4e", 0.226, 0.0853, 0.1265], ["O", "4e", 0.4353, 0.6939, 0.983], ["O", "4e", 0.4703, 0.0902, 0.7712]], "relaxed_in": "r²SCAN+U+rVV10 (U = 1 eV on V)", "starting_structure": "a measured one from the Crystallography Open Database"}, "values": {"mean_charges_e": {"V": 2.23, "H": 0.65, "P": 3.89, "O": -1.34}, "charges_of_unlike_sites_e": {"O1": -0.94, "O2": -1.49, "O3": -1.5, "O4": -1.49, "O5": -1.24, "O6": -1.46, "O7": -1.24}, "mean_basin_volumes_Å3": {"V": 7.1, "H": 1.7, "P": 2.8, "O": 15.3}}, "ground_state": {"method": "r²SCAN+U+rVV10", "program": "our DFT code", "energy_above_hull_meV_per_atom": 0, "magnetic_order": "antiferromagnetic"}, "notes_on_the_results": {"notes": ["The remaining notes are on the crystal's structure and ground state.", "Its volume ends 6% smaller than in the measured structure from which it began. The calculation leaves out thermal and zero-point expansion."]}, "run_times": {"this_property": ["Our DFT code, r²SCAN+U+rVV10 single point with Bader charges (56 atoms, 80 k-points, spin-polarised): 2.9 min on 16 vCPUs (AMD EPYC)."]}}